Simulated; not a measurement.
{"formula": "Zr6ZnAl", "space_group": "P4/mmm", "property": "optical response and colour of a metal", "method": {"name": "r²SCAN", "program": "dft", "known_error": "In our tests on 21 metals, its reflectance near 633 nm missed the measured one by 4 percentage points in the median, but by 19 to 28 in copper, TiN and AuAl₂, and in an earlier test by 38 in VN."}, "notes": ["The spectrum is that of independent particles, without local fields or spin–orbit coupling. The free electrons' damping isn't calculated, but taken as 0.1 eV. The transitions between bands are smeared by 0.1 eV, and their lifetimes, which would smooth peaks and dips, are left out.", "A reflectance is a flat surface's at normal incidence, and the colour is that of its mirror reflection in daylight. They and ε are means over polarisations. The film is free-standing and has that mean ε, and the sunlight is AM1.5G. The sphere is far smaller than the wavelength, and a value for a range is a mean over photon energy.", "The lowest plasmon is taken as the first energy at which ε₁ rises through zero with an ε₂ under 2, or under 5 if that zero is sharp. The strongest peak of energy loss can lie far higher. Over 8 eV ε₁ often grazes zero, so the plasmon can be many eV wide, and another zero could have counted. Its energy hasn't been tested against measurement."], "values": {"unscreened_plasma_energy_of_free_electrons_eV": 3.4, "polarisation_of_plasmon_and_onset": "none, as they are those of the mean ε", "lowest_plasmon_eV": 16.12, "interband_onset_eV": null, "reflectance_percent": {"450 nm": 53, "550 nm": 56, "633 nm": 59, "650 nm": 59}, "permittivity_at_633_nm": {"ε1": -3.4, "ε2": 23}, "interband_ε2": {"0.5 eV": 71, "0.75 eV": 62, "1 eV": 53, "1.25 eV": 43, "1.5 eV": 34, "2 eV": 23, "3 eV": 16, "5 eV": 6.0}, "plasmonic_quality_−ε1/ε2_at_633_nm": 0.15, "colour_CIELAB": {"L*": 80, "a*": 1, "b*": 3, "C*": 4}, "sunlight_absorbed_by_an_opaque_piece_percent": 38, "daylight_through_a_10_nm_film_percent": 22, "width_of_hyperbolic_range_eV": 0.0, "absorption_of_a_small_sphere_in_water_um2_per_um3": {"400 to 700 nm": 14, "700 to 1350 nm": 3.9}, "mean_interband_ε2_from_800_to_2500_nm": 52}, "structure": {"cell": {"a": 4.363, "c": 8.713}, "sites": [["Zr", "1a", 0, 0, 0], ["Zr", "1b", 0, 0, 0.5], ["Zr", "4i", 0, 0.5, 0.2493], ["Zn", "1c", 0.5, 0.5, 0], ["Al", "1d", 0.5, 0.5, 0.5]], "relaxed_in": "r²SCAN", "starting_structure": "a guess, made by putting other elements into a known structure and scaling its cell"}, "ground_state": {"method": "r²SCAN", "program": "dft", "energy_above_hull_meV_per_atom": 11, "magnetic_order": "none"}, "notes_on_the_results": {"notes": ["The free electrons' plasma energy is 3.40 eV (3.4 across c and 3.5 along c). The mean ε₁ first rises through zero at 0.60 eV, but with an ε₂ of 69 that is too damped to count as a plasmon. The lowest zero that is sharp, or has little loss, is the plasmon at 16.12 eV.", "Up to 8 eV, the mean ε₂ of the transitions between bands has a local peak of 7.9 at 7.2 eV. It is already over 1 at 0.3 eV, the lowest energy that is looked at, so no onset is given. A clear window, in which it stays under 1 just above the plasmon, is looked for only where the plasmon lies under 5 eV.", "The absorption of a small sphere of it in water has no strong, clear peak between 0.5 and 5 eV, but rises to 89 μm² per μm³ by 5 eV. The sphere's plasmon needs ε₁ near −3.5 and a small ε₂.", "From 6.24 eV to 6.33 eV, ε₁ is negative for one polarisation and positive for another, and that is the widest of several such stretches. But to count as hyperbolic it has to be larger in size than ε₂ in both, and no such range is 0.05 eV wide. Within that stretch it comes nearest at 6.30 eV, where ε is −0.13 + 5.1i across c and 0.15 + 5.4i along c."]}, "run_times": {"this_property": ["r²SCAN single point with independent-particle optics (8 atoms, 384 k-points, 192-point k-mesh for the optics, 123 bands, k·p interpolation between the k-points): 65 s on 4 vCPUs (AMD EPYC)."]}}